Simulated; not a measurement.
{"formula": "V2Cu", "space_group": "P2_1/m", "property": "Bader charges", "method": {"name": "r²SCAN, with Bader's analysis of the density", "program": "our DFT code", "known_error": "In our tests on over 100 crystals, our DFT code's and VASP's mean charges of an element differed by 0.01 e in the median, and by about 0.3 e at most, in perchlorates, where our DFT code's match a calculation with all the electrons."}, "notes": ["Sites are numbered by element in the order of the structure's list, and are given only where an element's atoms differ by 0.05 e or more.", "A Bader charge is not an oxidation state: in a salt it's usually smaller, and in an alloy it also counts how the atoms share the space.", "Our own script averages the atoms' charges, and gives any maximum of the density on a bond between two like atoms of a non-metal or metalloid to those atoms.", "Electrons between the atoms, as in an electride, count as an atom's unless the density has a maximum there.", "The remaining notes are on the crystal's structure and ground state.", "r²SCAN can give a metal moments that are too large, or that the real one lacks, and can choose the wrong order."], "values": {"mean_charges_e": {"V": 0.32, "Cu": -0.64}, "charges_of_unlike_sites_e": {"V1": 0.45, "V2": 0.19}, "mean_basin_volumes_Å3": {"V": 12.2, "Cu": 13.9}}, "structure": {"cell": {"a": 2.458, "b": 4.306, "c": 7.267, "beta": 94.04}, "sites": [["V", "2e", 0.0149, 0.25, 0.2378], ["V", "2e", 0.6835, 0.25, 0.5744], ["Cu", "2e", 0.423, 0.25, 0.9104]], "relaxed_in": "r²SCAN", "starting_structure": "a calculated one from the Alexandria database"}, "ground_state": {"method": "r²SCAN", "program": "our DFT code", "energy_above_hull_meV_per_atom": 18, "magnetic_order": "antiferromagnetic"}, "run_times": {"this_property": ["Our DFT code, r²SCAN single point with Bader charges (12 atoms, 600 k-points, spin-polarised): 59 s on 16 vCPUs (AMD EPYC)."]}}